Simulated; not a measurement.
{"formula": "SrPbMnCl6", "space_group": "P-31c", "property": "Bader charges", "method": {"name": "r²SCAN+U+rVV10 (U = 1.7 eV on Mn), with Bader's analysis of the density", "program": "our DFT code", "known_error": "In our tests on over 100 crystals, our DFT code's and VASP's mean charges of an element differed by 0.01 e in the median, and by about 0.3 e at most, in perchlorates, where our DFT code's match a calculation with all the electrons."}, "notes": ["A Bader charge is not an oxidation state: in a salt it's usually smaller, and in an alloy it also counts how the atoms share the space.", "Our own script averages the atoms' charges, and gives any maximum of the density on a bond between two like atoms of a non-metal or metalloid to those atoms.", "The values leave out spin–orbit coupling.", "The remaining notes are on the crystal's structure and ground state.", "In our tests on five chlorides and bromides, the gap in r²SCAN with a U was up to 1.5 eV too narrow.", "With spin–orbit coupling a gap in r²SCAN+U+rVV10 is usually too narrow, so it needn't be nearer the real one than the gap without.", "r²SCAN+U+rVV10 can choose the wrong magnetic order, or give one to a crystal that really has none."], "values": {"mean_charges_e": {"Sr": 1.63, "Pb": 1.38, "Mn": 1.47, "Cl": -0.75}, "mean_basin_volumes_Å3": {"Sr": 18.9, "Pb": 24.6, "Mn": 11.3, "Cl": 32.9}}, "structure": {"cell": {"a": 6.98, "c": 12.044}, "sites": [["Sr", "2c", "1/3", "2/3", 0.25], ["Pb", "2b", 0, 0, 0], ["Mn", "2d", "2/3", "1/3", 0.25], ["Cl", "12i", 0.0364, 0.368, 0.628]], "relaxed_in": "r²SCAN+U+rVV10 (U = 1.7 eV on Mn)", "starting_structure": "a calculated one from the Alexandria database"}, "ground_state": {"method": "r²SCAN+U+rVV10", "program": "our DFT code", "energy_above_hull_meV_per_atom": 62, "magnetic_order": "antiferromagnetic"}, "run_times": {"this_property": ["Our DFT code, r²SCAN+U+rVV10 single point with Bader charges (18 atoms, 75 k-points, spin-polarised): 46 s on 16 vCPUs (Intel Xeon)."]}}